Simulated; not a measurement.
{"property": "XPS core-level shifts at a defect", "host": "wurtzite ZnO", "formula": "ZnO", "space_group": "P6_3mc", "defect": "Al on a site of Zn", "symbol": "Al_Zn(+1)", "charge": 1, "series": ["Core-level shifts of the host's atoms around a guest on a site of Zn in wurtzite ZnO"], "method": "Every value is calculated by DFT, and not measured, in the plane-wave PAW program VASP 6.6.1. The cell has 140 sites, on a lattice from r²SCAN in our DFT code, with one mean-value k-point, a cutoff of 410 eV, a finer grid for the density than usual and the PAW files Al_GW, O and Zn. The start is the lowest state of this charge in an earlier search of many sites, shapes and spins, in r²SCAN and HSE06. Its relaxation is in the meta-GGA r²SCAN, as a closed shell. That state's bonds, charges and core levels are used to choose at most three atoms, within 5.5 Å of the defect. On that structure, r²SCAN, the screened hybrid HSE06 and the GGA PBEsol give each one's binding energy as the difference of two total energies (ΔSCF), without and with a whole core hole. Its electron leaves the cell, the valence electrons relax, and the atoms and the other core electrons are held. The hole has no spin, and there is no spin–orbit coupling. Such an energy holds a constant of the PAW file, so only its shift is given, from a reference in the same supercell. Our own code aligns each cell with the perfect one by its far atoms' core levels, and takes out the potential of a charged defect's images, as Kumagai and Oba's point charges (Phys. Rev. B 89, 195205) in the crystal's calculated static permittivity. Bader charges are from critic2, with the smooth valence density summed in the whole density's basins, so they can differ from all-electron ones. The warm-ups start from neutral atoms' density, which in a charged cell draws a harmless warning from VASP's mixer (BRMIX).", "definitions": "A positive shift is to a higher binding energy. It's that between two peaks of one sample, with one Fermi level, in the limit of few defects. A defect that moves the Fermi level also moves all the peaks together, which isn't counted. A charged defect's own potential is counted, with no screening by free carriers or by a nearby defect of the other sign. The initial-state part is from the Kohn–Sham core level in the ground state, and the screening part is the rest, which is negative where the electrons screen the hole better than at the reference. The final state is the one that an SCF with a closed shell reached, and there are no satellites, widths or intensities. Few atoms lie beside a dilute defect, so a shift doesn't show that its peak could be seen. A small v is a vacancy.", "lab_check": "This method missed its lab check, whose mark was a mean miss of 25%. On 36 shifts of a host's atom with one or two known bonds changed, r²SCAN's mean miss was 0.63 eV, or 56% of the measured shifts' mean size (59% in HSE06 and 52% in PBEsol). Of the 34 that were measured at 0.3 eV or more, it gave 33 the right sign and 1 almost no shift, but it gave the smaller shift of Si–H in silicon the wrong sign. All are lines of O, C, Si, Ge or As, so no metal's line was checked, and none was measured at a lone defect in a bulk crystal. They are of the same bond at a surface, at an interface or in a film, where its strain, screening and charge differ. Our shift was too large in 13 of the 14 where our defect was charged (mostly O–H), and too small in 15 of the 22 where it was neutral. On 6 shifts between two forms of a guest, mostly in heavily doped or implanted samples, r²SCAN's mean miss was 2.55 eV (89%), with every sign right. Most of that miss is from two shifts in SiO₂ between forms of opposite charge, which it made about 2.5 times too large.", "known_error": "In our tests in r²SCAN, a cell about twice as large moved 35 shifts at 16 charged defects by a mean 0.02 eV (1.5% of their mean size) and at most 0.08, and 12 shifts at 6 neutral ones by a mean 0.04 eV (6%) and at most 0.15, at a deep defect in silicon. A cutoff of 600 eV with harder PAW files for the light elements moved 20 shifts by a mean 0.01 eV (0.7%). Like atoms' core levels in the perfect cells differ by up to 0.04 eV, and mostly by under 0.01, so a shift of under 0.1 eV means little. Searching 61 defects again, with three times the random moves, found a lower state at 7 of their 183 stable charges (4%).", "notes": ["Al's own line isn't given, as this defect is the reference for Al's other forms in this crystal."], "lines": [{"line": "O 1s", "atom": "O3", "which": "the O whose bonds the defect changes most, or one of several such, which is on or near a site of its own, 1.8 Å from the nearest part of the defect", "neighbours_in_r²SCAN": "1 Al at 1.79 Å and 3 Zn at 2.05 to 2.06 Å", "Bader_charge_in_r²SCAN_e": -1.44, "against": "the line of O in the perfect crystal", "shift_eV": {"r²SCAN": 1.01, "HSE06": 1.06, "PBEsol": 0.92}, "agreement_between_methods": "The three methods agree on the sign. They span 0.14 eV, or 14% of their mean size.", "parts_in_r²SCAN_eV": {"initial_state": 0.76, "screening": 0.25}, "alignment_and_images_included_in_r²SCAN_eV": 0.39, "reference_sites_in_r²SCAN": [{"neighbours": "4 Zn at 1.97 to 1.98 Å", "Bader_charge_e": -1.27}]}, {"line": "Zn 2p", "atom": "Zn18", "which": "of the Zn at and around the defect, the one with the largest initial-state shift, which is on or near a site of its own, 3.2 Å from the nearest part of the defect", "neighbours_in_r²SCAN": "4 O at 1.95 to 2.05 Å", "Bader_charge_in_r²SCAN_e": 1.28, "against": "the line of Zn in the perfect crystal", "shift_eV": {"r²SCAN": 0.58, "HSE06": 0.6, "PBEsol": 0.55}, "agreement_between_methods": "The three methods agree on the sign. They span 0.05 eV, or 9% of their mean size.", "parts_in_r²SCAN_eV": {"initial_state": 0.56, "screening": 0.02}, "alignment_and_images_included_in_r²SCAN_eV": 0.38, "reference_sites_in_r²SCAN": [{"neighbours": "4 O at 1.97 to 1.98 Å", "Bader_charge_e": 1.27}]}], "structure_in_r²SCAN": {"shape": "One Al lies on a 4-fold site of Zn, with 4 O at 1.79 Å.", "largest_force_eV_per_Å": 0.03, "triplet_above_the_closed_shell_at_this_structure_and_k_point_eV": 2.06, "nearest_and_most_shifted_atoms": {"columns": "atom, x, y and z (Å from the defect's middle), Bader charge (e), and initial-state shift (eV; O 1s and Zn 2p) from its own site in the perfect crystal, or for one of the defect's own atoms from its reference", "rows": ["Al1 0.000 0.000 0.000 +2.48 –", "O2 0.000 1.694 -0.572 -1.44 +0.76", "O3 -1.468 -0.846 -0.569 -1.44 +0.76", "O4 1.468 -0.846 -0.569 -1.44 +0.77", "O5 0.000 0.000 1.792 -1.44 +0.76", "Zn6 -1.622 -0.934 2.600 +1.28 +0.55", "Zn7 -0.001 1.872 2.601 +1.28 +0.55", "Zn8 1.621 -0.933 2.603 +1.28 +0.55", "Zn9 1.615 -0.931 -2.615 +1.28 +0.54", "Zn10 -0.001 1.863 -2.620 +1.28 +0.54", "Zn11 -1.615 -0.933 -2.618 +1.28 +0.54", "O12 0.000 -0.001 -3.227 -1.27 +0.40", "Zn13 -1.624 2.794 -0.001 +1.28 +0.55", "Zn14 1.625 2.793 -0.001 +1.28 +0.55", "Zn15 1.610 -2.804 0.004 +1.28 +0.56", "Zn16 -1.608 -2.805 0.004 +1.28 +0.55", "Zn17 -3.235 0.008 0.004 +1.28 +0.56", "Zn18 3.237 0.008 0.003 +1.28 +0.56"]}, "primitive_cell_Å": ["3.2354 0.0000 0.0000", "-1.6177 2.8020 0.0000", "0.0000 0.0000 5.2115"], "supercell_matrix": [[2, 4, -1], [1, -3, -1], [-4, -3, -1]], "nearest_image_Å": 12.4}, "run_times": ["r²SCAN relaxation in VASP, with core levels and a triplet's single point (140 atoms): 917 s on 16 vCPUs (AMD EPYC).", "r²SCAN relaxation of the perfect cell in VASP, with core levels (140 atoms): 606 s on 16 vCPUs (AMD EPYC).", "r²SCAN single point in VASP, and its Bader charges in critic2, 2 runs (140 atoms): 423 to 525 s each on 16 vCPUs (AMD EPYC).", "r²SCAN single points without a core hole and with each, in VASP, from a semilocal warm-up, 3 runs (140 atoms): 648 to 980 s each on 16 vCPUs (AMD EPYC).", "HSE06 single point without a core hole, in VASP, from a semilocal warm-up, 2 runs (140 atoms): 999 to 1,226 s each on 16 vCPUs (AMD EPYC, Intel Xeon).", "HSE06 single point with a core hole, in VASP, from a semilocal warm-up, 4 runs (140 atoms): 1,057 to 1,996 s each on 16 vCPUs (AMD EPYC, Intel Xeon).", "PBEsol single points without a core hole and with each, in VASP, from a semilocal warm-up, 3 runs (140 atoms): 450 to 560 s each on 16 vCPUs (AMD EPYC).", "PBEsol single point without a core hole, in VASP, from a semilocal warm-up (140 atoms): 241 s on 16 vCPUs (AMD EPYC)."]}